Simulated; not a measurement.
{"step": "Al(hfac)I2* → Al(hfac)I* + I*", "abbreviations": {"hfac": "hexafluoroacetylacetonate, C5HO2F6"}, "face": "θ-CuAl₂(001)", "about": "Part of a network of reactions for the thermal atomic layer deposition of CuAl2 on itself. The slab was cut from the crystal at rev-vdW-DF2's lattice (a = 6.044, c = 4.870 Å), and is 7.1 Å thick, with its lowest 55% of atoms held and Al outermost. In rev-vdW-DF2 it had the lowest surface energy of 29 endings of 9 low-index faces that aren't polar, each in its smallest cell, at chemical potentials midway between those of the film's equilibria with its two neighbouring solids. In rev-vdW-DF2's tests of this slab with Cl, CO and an adatom, a finer k-mesh than the energies' moved an energy of adsorption by up to 0.07 eV (5.8%), a wider cell (where the site was the same) by 0.02 eV (1.8%), and more held layers by 0.10 eV (8.0%), where the percentages are of those energies' mean size. The film is taken to be this form of the crystal, though it may grow in another, or be amorphous.", "method": "Plane-wave PAW DFT in our DFT code. rev-vdW-DF2 made the structures and vibrations, from starts that learned potentials proposed, and r²SCAN+rVV10, optB88-vdW and RPBE are single points on those structures. optB88-vdW is close kin to rev-vdW-DF2, so their agreement shows little, and RPBE has no dispersion, so it binds large fragments too weakly. A star marks what is adsorbed. Each fragment is alone in its cell on a clean face, where a film that grows is crowded and rough. Energies are electronic, with no zero-point energy unless they say so. The slab is Al80Cu30, with its lowest 60 atoms held, in a cell of 1.83 nm² by 25 Å, with a dipole correction. Its k-mesh is 2×2 shifted for structures and 3×3 for energies, which are extrapolated from a Gaussian smearing of 0.2 eV. Each energy had a search for lower electronic states. rev-vdW-DF2's also tested for a magnet, and the other methods have spin only where it found one. Wavenumbers are with the slab held still, so by the reduced mass the stretch of a bond to one of its atoms is too low, by up to about half where that atom is much the lighter. Reactants and products are each at their lowest found, and apart, from runs that aren't among those timed here. Free molecules and solids were relaxed in rev-vdW-DF2 too, in cells and meshes of their own, and each method has one cutoff for them and the slab. Atoms count as bonded within 1.22 times the sum of their covalent radii plus 0.1 Å, and hollows of different stacking aren't told apart.", "search": "The learned potential PET-MAD began 18 scans and 40 guesses with the bonds half made, and refined the lowest, which it also tried at 24 other places. Another learned potential climbed from 32 copies of the lowest tops. DFT tried 3 of the lowest paths, and a lower one may exist. Moves between sites and conformers are taken to be faster than the step. One calculator jumped between all these structures, which is the likely cause of any warning on its trajectory's energy.", "known_errors": ["Against 15 barriers of small molecules on Ru, Rh, Ir and NiAl, derived from measurements (three are those of functionals that match molecular beams, one of them RPBE), the mean absolute error was 0.41 eV (46% of the mean size) in rev-vdW-DF2, 0.50 (55%) in r²SCAN+rVV10, 0.35 (39%) in optB88-vdW and 0.16 (18%) in RPBE. On average rev-vdW-DF2 put the 7 from the gas 0.56 eV (77%) too low, the 5 splittings on the surface 0.29 eV (31%) too low and the 3 recombinations 0.28 eV (22%) too high. In rev-vdW-DF2, 29 differences between them of over 0.2 eV (0.87 on average) were 58% off, and 86% had the right sign. So rev-vdW-DF2 missed our pass mark (0.2 eV and 25%, with differences under 50% off and 85% right in sign). RPBE met it. Trends between faces are barely tested. No measured case had a halogen, a precursor or a large ligand, or was on Mo or a silicide.", "In all 26 whole reactions that were checked against tabulated enthalpies (of metal halides, carbonyls and RuO₄), all four methods put the way from the gaseous precursor to the film too far uphill, by a mean 1.6 to 1.9 eV a molecule (47% to 57% of the mean size). Their spread doesn't show this error, and how it's shared among the steps is unknown.", "A random 162 steps were searched again on PET-MAD alone, about three times as hard and from another seed. In rev-vdW-DF2 its top was over 0.1 eV lower (about 14% of a typical barrier) in 24, and that much higher in 11. Only 10 of the lower ones were converged saddles that lead to the products, and those were at most 0.5 eV lower.", "As a test of the program alone, VASP made r²SCAN+rVV10 single points on the same structures for 1099 steps of smaller fragments without spin. Its barriers differed from our DFT code's by a mean 0.004 eV (0.6% of their mean size), and by at most 0.03."], "outcome": "The top is a saddle that was converged on DFT's forces, with a negative curvature along its mode. DFT relaxations from its two sides gave the structures before and after it. Those could stop at 0.05 eV/Å, so either may be a shelf and no true minimum. The Al–I distance is already 3.52 Å in the minimum before this saddle, which is past what counts as a bond. ", "top_above_the_reactants_eV": {"rev-vdW-DF2": -0.04, "r²SCAN+rVV10": -0.09, "optB88-vdW": -0.02, "RPBE": -0.1, "range": "0.08 eV, of values near zero (0.07 eV without RPBE)"}, "top_above_the_free_molecule_eV": {"rev-vdW-DF2": -3.03, "r²SCAN+rVV10": -3.18, "optB88-vdW": -3.27, "RPBE": -1.14, "range": "2.13 eV, 80% of their mean size (0.24 eV without RPBE)", "signs": "agree"}, "reaction_energy_eV": {"rev-vdW-DF2": -0.19, "r²SCAN+rVV10": -0.28, "optB88-vdW": -0.2, "RPBE": -0.14, "range": "0.14 eV, 69% of their mean size (0.09 eV without RPBE)", "signs": "agree"}, "rates": {"about": "By transition-state theory, at kT/h over the highest in free energy of the top and the two sides, with no tunnelling, diffusion or count of equivalent paths. Where two fragments meet, a constant is per site, and is to be multiplied by both coverages. The adsorbate's atoms vibrate harmonically on a rigid slab, with imaginary modes and those under 50 cm⁻¹ raised to that, which understates the entropy of what is loosely bound.", "°C": [200, 300, 400], "forward": {"rev-vdW-DF2_zero_point_change_to_the_top_eV": 0.0, "rev-vdW-DF2_prefactor_over_the_top_at_300_°C_per_s": "1.5e+12", "log10_rate_constant_per_s": {"rev-vdW-DF2": [12.5, 12.4, 12.4], "r²SCAN+rVV10": [13.0, 12.9, 12.8], "optB88-vdW": [12.4, 12.3, 12.3], "RPBE": [13.0, 13.0, 12.9], "range": [0.6, 0.7, 0.6], "range_without_RPBE": [0.6, 0.6, 0.5]}}, "backward": {"rev-vdW-DF2_zero_point_change_to_the_top_eV": 0.04, "rev-vdW-DF2_prefactor_over_the_top_at_300_°C_per_s": "3.9e+12", "log10_rate_constant_per_s": {"rev-vdW-DF2": [10.6, 10.9, 11.2], "r²SCAN+rVV10": [10.1, 10.6, 10.9], "optB88-vdW": [10.3, 10.7, 11.0], "RPBE": [11.5, 11.9, 12.0], "range": [1.4, 1.3, 1.1], "range_without_RPBE": [0.5, 0.3, 0.3]}}, "from_the_gas": {"about": "Of an ideal gas that is trapped at every collision, and then either leaves or takes this step, on 15 sites a nm².", "collisions_per_site_and_s_at_10_Pa": [3700.0, 3300.0, 3100.0], "log10_chance_per_collision": {"rev-vdW-DF2": [0.0, 0.0, 0.0], "r²SCAN+rVV10": [0.0, 0.0, 0.0], "optB88-vdW": [0.0, 0.0, 0.0], "RPBE": [0.0, 0.0, 0.0], "range": [0.0, 0.0, 0.0], "range_without_RPBE": [0.0, 0.0, 0.0]}}}, "in_rev-vdW-DF2": {"apart": {"Al(hfac)I2*": "Al to 2 Al; I to 1 Al; O to 1 Al (×2); C to 1 Al", "Al(hfac)I*": "O to 1 Al (×2); C to 1 Al (×2)", "I*": "I to 2 Al"}, "along_the_path": {"before": {"eV_against_the_top_on_the_structures_mesh": -0.03, "parting_Al1–I2_Å": 3.52, "bonded": "Al to 3 Al; I to 1 Al; O to 1 Al (×2); C to 1 Al"}, "top": {"eV_against_the_top_on_the_structures_mesh": 0.0, "parting_Al1–I2_Å": 4.37, "bonded": "Al to 3 Al; I to 1 Al; O to 1 Al (×2); C to 1 Al"}, "after": {"eV_against_the_top_on_the_structures_mesh": -0.11, "parting_Al1–I2_Å": 5.24, "bonded": "Al to 3 Al; I to 2 Al; O to 1 Al (×2); C to 1 Al"}}, "at_the_top": {"bonds_to_the_slab_Å": {"Al1–Al(s)": [2.63, 2.89, 3.03], "I2–Al(s)": [2.64], "O4–Al(s)": [1.9], "C5–Al(s)": [2.23], "O9–Al(s)": [1.94]}, "own_bonds_Å": {"Al1–I3": 2.49, "Al1–O4": 1.86, "O4–C5": 1.47, "C5–C6": 1.47, "C6–C8": 1.35, "Al1–O9": 1.87, "C8–O9": 1.39, "C8–C10": 1.51, "C10–F11": 1.35, "C10–F12": 1.36, "C10–F13": 1.36, "C5–C14": 1.53, "C14–F15": 1.36, "C14–F16": 1.36, "C14–F17": 1.36}, "bader_charge_e": "not given, as its basins were doubtful", "work_function_eV": {"clean": 4.06, "with_it": 4.7}, "largest_move_of_a_slab_atom_Å": 0.61, "wavenumbers_cm-1": "11i 17 22 29 30 46 52 55 61 76 91 106 110 144 147 188 220 271 288 312 321 340 362 382 412 443 482 502 518 532 586 594 619 630 682 733 768 825 866 917 996 1051 1063 1073 1094 1126 1171 1252 1294 1609 3093", "structure_Å": "Al1 0.00 0.00 2.22; I2 -1.72 -4.00 2.62; I3 0.93 -0.65 4.43; O4 0.11 1.83 1.89; C5 -0.87 2.85 2.26; C6 -2.09 2.28 2.85; H7 -2.70 2.97 3.44; C8 -2.54 1.01 2.76; O9 -1.87 0.00 2.09; C10 -3.68 0.50 3.61; F11 -4.50 1.50 4.00; F12 -4.43 -0.43 2.95; F13 -3.21 -0.12 4.72; C14 -0.21 3.78 3.28; F15 -1.04 4.82 3.55; F16 0.97 4.30 2.84; F17 0.07 3.17 4.46; Al(s) 0.62 2.05 0.07; Al(s) -2.04 -0.26 0.18; Al(s) 0.77 -1.14 -0.03; Al(s) -1.30 -3.46 0.07; Al(s) -1.49 3.96 0.43"}}, "notes": ["Whatever has over nine atoms other than H is in a wider cell than the rest. Each energy is taken against its own cell's clean slab.", "No barrier was sought between the gas and its adsorbed state.", "In rev-vdW-DF2, r²SCAN+rVV10, RPBE the top lies below the reactants or the products, so the barrier is only the rise to the higher of those."], "run_times": ["a search for a fragment's poses with the learned potential PET-MAD (127 atoms): 1,474 s on 16 vCPUs (AMD EPYC).", "a search for a step's saddles with the learned potential PET-MAD (127 atoms): 1,414 s on 16 vCPUs (AMD EPYC).", "rev-vdW-DF2 search for a saddle and its ends in our DFT code, with the learned potential PET-MAD choosing the steps, 5 runs (127 atoms): 446 to 1,261 s each on 16 vCPUs (AMD EPYC).", "rev-vdW-DF2 relaxation of a slab in our DFT code (110 atoms): 31 s on 16 vCPUs (AMD EPYC).", "rev-vdW-DF2 single point on a slab in our DFT code, with a search for lower electronic states, 3 runs (110 to 127 atoms): 31 to 341 s each on 16 vCPUs (AMD EPYC).", "r²SCAN+rVV10 single point on a slab in our DFT code, with a search for lower electronic states, 2 runs (110 to 127 atoms): 165 to 286 s each on 16 vCPUs (AMD EPYC).", "optB88-vdW single point on a slab in our DFT code, with a search for lower electronic states, 2 runs (110 to 127 atoms): 66 to 154 s each on 16 vCPUs (AMD EPYC).", "RPBE single point on a slab in our DFT code, with a search for lower electronic states, 2 runs (110 to 127 atoms): 41 to 166 s each on 16 vCPUs (AMD EPYC).", "searches for saddles and their ends with a learned potential, and not DFT (127 atoms): 30 s on one shared H100.", "rev-vdW-DF2 force constants of an adsorbate by finite differences in our DFT code, 3 runs (127 atoms): 1,231 to 1,339 s each on 16 vCPUs (AMD EPYC)."]}